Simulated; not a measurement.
{"series": "on amorphous SiO₂ with 4.1 OH per nm²: M(NMe₂)₄ binds at O–H and loses NMe₂ as HNMe₂", "what_changes": "the central atom M", "about": "These values are gathered from the members' own records, and the series may have further members that aren't given here. A pair of members is compared in the methods that have both. The methods disagree on it if two put it in opposite orders, each by more than any stated margin, and it's otherwise too close to tell if one is within that margin. Signs are counted likewise. A percentage is null where the mean size is within the margin. Agreement between methods doesn't show that they're right.", "quantities": [{"quantity": "the adsorption energy, in eV", "methods_and_checks": ["Plane-wave PAW DFT on slabs in VASP 6.6.1, with no zero-point terms. A learned potential proposed the structures, r²SCAN+rVV10 converged them, and any other method is a single point on those. This sort of step missed our check against measurements. Against 4 measured apparent activation energies, of silanes with silica's OH and of water with Al–CH₃, with zero-point terms added, r²SCAN+rVV10 was off by 0.27 eV on average (31% of their mean size), and too low in 2. On the same structures the error was 0.26 eV (30%) in HSE06-D3(BJ), 0.28 eV (33%) in rev-vdW-DF2, 0.48 eV (56%) in RPBE. Of 5 differences over 0.3 eV between those cases, r²SCAN+rVV10 had the right sign in 3, and was off by 0.45 eV (55%) on average. One reference was measured in supercritical CO₂, and one is our slope through two measured rates. No barrier of a metal precursor, or on a nitride, was checked. As a rough test of energies, one molecule's ligand exchanges in r²SCAN+rVV10 released this share of a whole cycle's measured heat, which includes the film's condensation: 72% for Al₂O₃. These checks, and any counts of repeated searches, are from calculations in our DFT code, another code. On our DFT code's structures for 81 cases, VASP's barriers and energies differed from that code's by a mean 0.016 eV in r²SCAN+rVV10 (1.4% of their mean size), by 0.009 eV or less in HSE06-D3(BJ) and RPBE (under 1%), and by 0.031 eV in rev-vdW-DF2 (3%). In the 38 quickest of 64 cases that were repeated whole, r²SCAN+rVV10's values differed by a median 0.013 eV (1%). But three of those searches ended with another path or site, and had values up to fourfold, or 1.5 eV, apart. RPBE has no dispersion term, so can put a state that dispersion binds, as it does a large adsorbed molecule, far too high. The methods' agreement is therefore also counted without it. A value “on a cluster” is a hybrid's on the slab, corrected to the named method on a cluster that is cut from it, and so isn't independent of that hybrid's."], "members": [{"member": "Si", "note": "Its own record lists a doubt. Its path starts with one bond already parted, for which no saddle was located. Its barrier is out of a deeper well, in which a bond has already changed. It lies at whichever site of one amorphous patch its own search chose, so a difference from another member can be that of their sites.", "r²SCAN+rVV10": -1.15, "HSE06-D3(BJ)": -1.22, "rev-vdW-DF2": -1.1, "RPBE": 0.4, "ωB97M-V on a cluster": -1.22}, {"member": "Zr", "note": "Its own record lists a doubt. Its path starts with one bond already parted, for which no saddle was located. Its barrier is out of a deeper well, in which a bond has already changed. It lies at whichever site of one amorphous patch its own search chose, so a difference from another member can be that of their sites.", "r²SCAN+rVV10": -1.42, "HSE06-D3(BJ)": -1.44, "rev-vdW-DF2": -1.32, "RPBE": 0.02}], "agreement": {"margin": 0.03, "all methods but RPBE and ωB97M-V on a cluster": {"on_each_member's_sign": {"agree": 2, "disagree": 0}, "on_each_pair's_order": {"agree": 1, "disagree": 0}}, "all methods": {"on_each_member's_sign": {"agree": 0, "disagree": 1, "too_close_to_tell": 1}, "on_each_pair's_order": {"agree": 1, "disagree": 0}}, "HSE06-D3(BJ) against r²SCAN+rVV10": {"on_each_member's_sign": {"agree": 2, "disagree": 0}, "on_each_pair's_order": {"agree": 1, "disagree": 0}, "mean_difference": -0.045, "mean_absolute_difference_as_percent_of_the_mean_size": 3.5, "mean_absolute_difference_in_changes_between_members_as_percent_of_their_mean_size": 18.5}, "rev-vdW-DF2 against r²SCAN+rVV10": {"on_each_member's_sign": {"agree": 2, "disagree": 0}, "on_each_pair's_order": {"agree": 1, "disagree": 0}, "mean_difference": 0.075, "mean_absolute_difference_as_percent_of_the_mean_size": 5.8, "mean_absolute_difference_in_changes_between_members_as_percent_of_their_mean_size": 18.5}, "RPBE against r²SCAN+rVV10": {"on_each_member's_sign": {"agree": 0, "disagree": 1, "too_close_to_tell": 1}, "on_each_pair's_order": {"agree": 1, "disagree": 0}, "mean_difference": 1.49, "mean_absolute_difference_as_percent_of_the_mean_size": 116.3, "mean_absolute_difference_in_changes_between_members_as_percent_of_their_mean_size": 40.7}}}, {"quantity": "the reaction energy, in eV", "methods_and_checks": ["Plane-wave PAW DFT on slabs in VASP 6.6.1, with no zero-point terms. A learned potential proposed the structures, r²SCAN+rVV10 converged them, and any other method is a single point on those. This sort of step missed our check against measurements. Against 4 measured apparent activation energies, of silanes with silica's OH and of water with Al–CH₃, with zero-point terms added, r²SCAN+rVV10 was off by 0.27 eV on average (31% of their mean size), and too low in 2. On the same structures the error was 0.26 eV (30%) in HSE06-D3(BJ), 0.28 eV (33%) in rev-vdW-DF2, 0.48 eV (56%) in RPBE. Of 5 differences over 0.3 eV between those cases, r²SCAN+rVV10 had the right sign in 3, and was off by 0.45 eV (55%) on average. One reference was measured in supercritical CO₂, and one is our slope through two measured rates. No barrier of a metal precursor, or on a nitride, was checked. As a rough test of energies, one molecule's ligand exchanges in r²SCAN+rVV10 released this share of a whole cycle's measured heat, which includes the film's condensation: 72% for Al₂O₃. These checks, and any counts of repeated searches, are from calculations in our DFT code, another code. On our DFT code's structures for 81 cases, VASP's barriers and energies differed from that code's by a mean 0.016 eV in r²SCAN+rVV10 (1.4% of their mean size), by 0.009 eV or less in HSE06-D3(BJ) and RPBE (under 1%), and by 0.031 eV in rev-vdW-DF2 (3%). In the 38 quickest of 64 cases that were repeated whole, r²SCAN+rVV10's values differed by a median 0.013 eV (1%). But three of those searches ended with another path or site, and had values up to fourfold, or 1.5 eV, apart. RPBE has no dispersion term, so can put a state that dispersion binds, as it does a large adsorbed molecule, far too high. The methods' agreement is therefore also counted without it. A value “on a cluster” is a hybrid's on the slab, corrected to the named method on a cluster that is cut from it, and so isn't independent of that hybrid's."], "members": [{"member": "Si", "note": "Its own record lists a doubt. Its barrier is out of a deeper well, in which a bond has already changed. It lies at whichever site of one amorphous patch its own search chose, so a difference from another member can be that of their sites.", "r²SCAN+rVV10": -1.61, "HSE06-D3(BJ)": -1.62, "rev-vdW-DF2": -1.5, "RPBE": -0.78}, {"member": "Zr", "note": "Its own record lists a doubt. Its barrier is out of a deeper well, in which a bond has already changed. It lies at whichever site of one amorphous patch its own search chose, so a difference from another member can be that of their sites.", "r²SCAN+rVV10": -1.89, "HSE06-D3(BJ)": -2.01, "rev-vdW-DF2": -1.82, "RPBE": -1.11}], "agreement": {"margin": 0.03, "all methods but RPBE": {"on_each_member's_sign": {"agree": 2, "disagree": 0}, "on_each_pair's_order": {"agree": 1, "disagree": 0}}, "all methods": {"on_each_member's_sign": {"agree": 2, "disagree": 0}, "on_each_pair's_order": {"agree": 1, "disagree": 0}}, "HSE06-D3(BJ) against r²SCAN+rVV10": {"on_each_member's_sign": {"agree": 2, "disagree": 0}, "on_each_pair's_order": {"agree": 1, "disagree": 0}, "mean_difference": -0.065, "mean_absolute_difference_as_percent_of_the_mean_size": 3.7, "mean_absolute_difference_in_changes_between_members_as_percent_of_their_mean_size": 39.3}, "rev-vdW-DF2 against r²SCAN+rVV10": {"on_each_member's_sign": {"agree": 2, "disagree": 0}, "on_each_pair's_order": {"agree": 1, "disagree": 0}, "mean_difference": 0.09, "mean_absolute_difference_as_percent_of_the_mean_size": 5.1, "mean_absolute_difference_in_changes_between_members_as_percent_of_their_mean_size": 14.3}, "RPBE against r²SCAN+rVV10": {"on_each_member's_sign": {"agree": 2, "disagree": 0}, "on_each_pair's_order": {"agree": 1, "disagree": 0}, "mean_difference": 0.805, "mean_absolute_difference_as_percent_of_the_mean_size": 46.0, "mean_absolute_difference_in_changes_between_members_as_percent_of_their_mean_size": 17.9}}}]}